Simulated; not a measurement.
{"formula": "Zr3Pd3In2Al", "space_group": "Amm2", "property": "optical response and colour of a metal", "method": {"name": "r²SCAN", "program": "dft", "known_error": "In our tests on 21 metals, its reflectance near 633 nm missed the measured one by 4 percentage points in the median, but by 19 to 28 in copper, TiN and AuAl₂, and in an earlier test by 38 in VN."}, "notes": ["The spectrum is that of independent particles, without local fields or spin–orbit coupling. The free electrons' damping isn't calculated, but taken as 0.1 eV. The transitions between bands are smeared by 0.1 eV, and their lifetimes, which would smooth peaks and dips, are left out.", "A reflectance is a flat surface's at normal incidence, and the colour is that of its mirror reflection in daylight. They and ε are means over polarisations. The film is free-standing and has that mean ε, and the sunlight is AM1.5G. The sphere is far smaller than the wavelength, and a value for a range is a mean over photon energy.", "The lowest plasmon is taken as the first energy at which ε₁ rises through zero with an ε₂ under 2, or under 5 if that zero is sharp. The strongest peak of energy loss can lie far higher. Over 8 eV ε₁ often grazes zero, so the plasmon can be many eV wide, and another zero could have counted. Its energy hasn't been tested against measurement."], "caution": "Some of these results are doubtful; see the notes after them.", "structure": {"cell": {"a": 3.605, "b": 12.89, "c": 7.318}, "sites": [["Zr", "2a", 0, 0, 0], ["Zr", "4d", 0, 0.1969, 0.3841], ["Pd", "2a", 0, 0, 0.569], ["Pd", "4e", 0.5, 0.1619, 0.0992], ["In", "4e", 0.5, 0.1323, 0.7224], ["Al", "2b", 0.5, 0, 0.3277]], "relaxed_in": "r²SCAN", "starting_structure": "a calculated one from the Open Quantum Materials Database"}, "values": {"unscreened_plasma_energy_of_free_electrons_eV": 2.57, "least_unscreened_plasma_energy_over_polarisations_eV": 0.94, "polarisation_of_plasmon_and_onset": "along a", "lowest_plasmon_eV": 13.71, "interband_onset_eV": null, "reflectance_percent": {"450 nm": 51, "550 nm": 58, "633 nm": 58, "650 nm": 58}, "permittivity_at_633_nm": {"ε1": 2.8, "ε2": 30}, "interband_ε2": {"0.5 eV": 22, "0.75 eV": 34, "1 eV": 30, "1.25 eV": 28, "1.5 eV": 30, "2 eV": 29, "3 eV": 14, "5 eV": 11}, "colour_CIELAB": {"L*": 80, "a*": -1, "b*": 5, "C*": 6}, "sunlight_absorbed_by_an_opaque_piece_percent": 44, "daylight_through_a_10_nm_film_percent": 19, "width_of_hyperbolic_range_eV": 0.22, "absorption_of_a_small_sphere_in_water_um2_per_um3": {"400 to 700 nm": 14, "700 to 1350 nm": 3.6}, "mean_interband_ε2_from_800_to_2500_nm": 30}, "ground_state": {"method": "r²SCAN", "program": "dft", "energy_above_hull_meV_per_atom": 1, "magnetic_order": "none"}, "notes_on_the_results": {"notes": ["The free electrons' plasma energy is 2.57 eV (4.2 along a, 1.0 along b and 0.9 along c). The plasmon is given for light polarised along a, where the crystal conducts best. That polarisation's ε₁ first rises through zero at 0.66 eV, but with an ε₂ of 25 that is too damped to count as a plasmon. The lowest zero that is sharp, or has little loss, is the plasmon at 13.71 eV.", "Up to 8 eV, the mean ε₂ of the transitions between bands has local peaks of 34 at 0.8 eV and 31 at 1.8 eV. For light polarised along a, the ε₂ of the transitions between bands is already over 1 at 0.3 eV, the lowest energy that is looked at, so no onset is given. A clear window, in which it stays under 1 just above the plasmon, is looked for only where the plasmon lies under 5 eV.", "At 633 nm, depending on the polarisation, it reflects 52% along a, 62% along b and 60% along c, a contrast of 10 points.", "The absorption of a small sphere of it in water has no strong, clear peak between 0.5 and 5 eV, but rises to 49 μm² per μm³ by 5 eV. The sphere's plasmon needs ε₁ near −3.5 and a small ε₂.", "From 0.3 eV, the lowest energy that is looked at, to 0.52 eV the crystal is hyperbolic: ε₁ is negative for one polarisation and positive for another, and in both larger in size than ε₂. The loss matters least at 0.30 eV, where ε is −141 + 68i along a, 41 + 12i along b and 47 + 11i along c. Its upper end is set by the negative ε₁, and just beyond it ε is −23 + 24i along a.", "Its free electrons move almost only along one direction. Such a metal often opens a gap by a Peierls distortion, which needs a larger cell or less symmetry than the relaxation allows."]}, "run_times": {"this_property": ["r²SCAN single point with independent-particle optics (9 atoms, 336 k-points, 84-point k-mesh for the optics, 141 bands, k·p interpolation between the k-points): 1.9 min on 4 vCPUs (AMD EPYC)."]}}